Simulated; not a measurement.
{"formula": "UNiC2", "space_group": "P4/nmm", "property": "Bader charges", "method": {"name": "r²SCAN, with Bader's analysis of the density", "program": "our DFT code", "known_error": "In our tests on over 100 crystals, our DFT code's and VASP's mean charges of an element differed by 0.01 e in the median, and by about 0.3 e at most, in perchlorates, where our DFT code's match a calculation with all the electrons."}, "notes": ["Sites are numbered by element in the order of the structure's list, and are given only where an element's atoms differ by 0.05 e or more.", "A Bader charge is not an oxidation state: in a salt it's usually smaller, and in an alloy it also counts how the atoms share the space.", "Our own script averages the atoms' charges, and gives any maximum of the density on a bond between two like atoms of a non-metal or metalloid to those atoms.", "Electrons between the atoms, as in an electride, count as an atom's unless the density has a maximum there.", "The values leave out spin–orbit coupling.", "The remaining notes are on the crystal's structure and ground state.", "A partly filled 5f shell has several states in r²SCAN, and a calculation can end in one that is up to 0.1 eV per atom above the lowest, with another gap and another ranking of the magnetic orders. In our tests, r²SCAN's volumes for metals with moments on uranium ran from 4% too small to 7% too large. In our tests against measurement, r²SCAN bound uranium's carbides too weakly, by 0.05 to 0.3 eV per atom, and most where they have least carbon.", "DFT can miss strong correlation in the 5f bands of uranium, so the real states at the Fermi level may be quite different.", "r²SCAN can give a metal moments that are too large, or that the real one lacks, and can choose the wrong order."], "caution": "The crystal's structure or ground state is in some doubt; see the notes after the results.", "structure": {"origin_choice": 2, "cell": {"a": 3.495, "c": 7.361}, "sites": [["U", "2c", 0.25, 0.25, 0.3208], ["Ni", "2a", 0.75, 0.25, 0], ["C", "2c", 0.25, 0.25, 0.6398], ["C", "2c", 0.25, 0.25, 0.8364]], "relaxed_in": "r²SCAN", "starting_structure": "a calculated one from the Materials Project"}, "values": {"mean_charges_e": {"U": 1.86, "Ni": 0.26, "C": -1.06}, "charges_of_unlike_sites_e": {"C1": -1.22, "C2": -0.9}, "mean_basin_volumes_Å3": {"U": 16.5, "Ni": 9.8, "C": 9.4}}, "ground_state": {"method": "r²SCAN", "program": "our DFT code", "energy_above_hull_meV_per_atom": 20, "magnetic_order": "ferromagnetic"}, "notes_on_the_results": {"notes": ["The remaining notes are on the crystal's structure and ground state.", "The ground state's moments on uranium are the spins alone, without the orbital moments that spin–orbit coupling brings. The real moments on uranium, and their order, may be quite different, and in many such metals they vanish."]}, "run_times": {"this_property": ["Our DFT code, r²SCAN single point with Bader charges (8 atoms, 968 k-points, spin-polarised): 78 s on 4 vCPUs (AMD EPYC)."]}}